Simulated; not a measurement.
{"formula": "Fe3Sb4O6F6", "space_group": "R3m", "property": "electric field gradients and quadrupole couplings", "method": {"name": "r²SCAN+U (U = 2.5 eV on Fe)", "program": "dft", "known_error": "In our tests on 74 crystals, none a known magnet or with a U, 83 quadrupole couplings lay typically 10% from the measured ones, but small ones can be far off, and in four salts with nearly degenerate d orbitals Fe's Mössbauer splittings were mostly 1.6 to 3 times too large."}, "notes": ["The gradients are for atoms at rest. Vzz is the tensor's principal value of largest size. A coupling is the size of eQVzz/h, for the isotope's tabulated quadrupole moment Q (Stone, IAEA, INDC(NDS)-0833, 2021). A site's number counts its element's sites in the structure's order.", "Spin–orbit coupling is left out, which can move the gradients at and beside Sb. In our tests it moved some heavy elements' by next to nothing, and Bi's in Bi₂Se₃ by over half.", "The gradients are those of the magnetic state, whose order, uneven filling of the orbitals or slight distortion can give a site a gradient or an asymmetry that the structure's symmetry forbids. Where it makes a site's atoms differ, the largest is given. An NQR line leaves out the hyperfine field of that order, which would split it.", "The remaining notes are on the crystal's structure and ground state.", "In our tests on oxides, the gap in r²SCAN with a U missed measured ones by 0.5 eV on average, and was about as often too wide as too narrow.", "r²SCAN+U can choose the wrong magnetic order, or give one to a crystal that really has none.", "With a U, an order of the d orbitals can distort a crystal far more than it really does."], "caution": "The crystal's structure or ground state is in some doubt; see the notes after the results.", "structure": {"cell": {"a": 11.793, "c": 7.102}, "sites": [["Fe", "9b", 0.1654, 0.8346, 0], ["Sb", "3a", 0, 0, 0.9846], ["Sb", "9b", 0.1043, 0.8957, 0.5598], ["O", "9b", 0.0813, 0.9187, 0.8323], ["O", "9b", 0.2519, 0.7481, 0.1674], ["F", "18c", 0.0011, 0.2547, 0.1717]], "relaxed_in": "r²SCAN+U (U = 2.5 eV on Fe)", "starting_structure": "a calculated one from the Open Quantum Materials Database"}, "values": {"sites": {"Fe": {"Vzz_1e21_V_per_m2": 21.4, "asymmetry": 0.11}, "Sb1": {"Vzz_1e21_V_per_m2": -40.4, "asymmetry": 0.0, "Vzz_axis": "along c", "isotope": "121Sb", "quadrupole_coupling_size_MHz": 530, "highest_NQR_line_MHz": 159}, "Sb2": {"Vzz_1e21_V_per_m2": -39.3, "asymmetry": 0.02, "Vzz_axis": "at 56° to its shortest bond (to O)", "isotope": "121Sb", "quadrupole_coupling_size_MHz": 516, "highest_NQR_line_MHz": 155}, "O1": {"Vzz_1e21_V_per_m2": 9.62, "asymmetry": 0.62, "isotope": "17O", "quadrupole_coupling_size_MHz": 5.95, "highest_NQR_line_MHz": 1.68}, "O2": {"Vzz_1e21_V_per_m2": 10.1, "asymmetry": 0.63, "isotope": "17O", "quadrupole_coupling_size_MHz": 6.25, "highest_NQR_line_MHz": 1.76}, "F": {"Vzz_1e21_V_per_m2": 7.18, "asymmetry": 0.0}}}, "ground_state": {"method": "r²SCAN+U", "program": "dft", "energy_above_hull_meV_per_atom": 7, "magnetic_order": "antiferromagnetic"}, "notes_on_the_results": {"notes": ["By Löwdin's projections, Sb1's p orbital along the axis of Vzz holds 0.86 electrons, and the two across it 0.48 each on average; Sb2's p orbital along the axis of Vzz holds 0.84 electrons, and the two across it 0.48 each on average. These counts move charge from anions to cations, so they compare only between sites with like neighbours, and to about 0.03 electron. In our tests such counts followed large changes of a gradient, but not always those of about 10%.", "The remaining notes are on the crystal's structure and ground state.", "The crystal's relaxation began in space group I-43m with 19 atoms in the primitive cell, and didn't keep that symmetry.", "The electrons with a U may settle in several states, and this is the lowest that a search found in this cell."]}, "run_times": {"this_property": ["r²SCAN+U single point with electric field gradients (38 atoms, 80 k-points, spin-polarised): 60 s on 16 vCPUs (AMD EPYC).", "r²SCAN+U single point (38 atoms, 80 k-points, spin-polarised): 48 s on 16 vCPUs (AMD EPYC).", "Together these used 29 vCPU-minutes."]}}